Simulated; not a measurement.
{"formula": "Cu3Au7Al2", "space_group": "P-1", "property": "plasma frequency and Fermi velocity", "method": {"name": "r²SCAN", "program": "The DFT code and BoltzTraP2 26.3.1", "known_error": "In our tests on 28 metals, its plasma frequencies missed the measured ones by 13% in the median and were mostly too high, most of all in the magnets Fe and FeSn, at 1.7 and 2.6 times the measured."}, "notes": ["BoltzTraP2 interpolated the bands from 4342 irreducible k-points. The sums over the Fermi surface are at 300 K, without spin–orbit coupling. The plasma frequency is Drude's, unscreened. All electrons are taken to have one mean free path λ, which isn't calculated. Correlations that make electrons heavier are left out."], "structure": {"cell": {"a": 4.144, "b": 4.763, "c": 10.822, "alpha": 99.51, "beta": 90.77, "gamma": 112.98}, "sites": [["Cu", "1a", 0, 0, 0], ["Cu", "2i", 0.4874, 0.9518, 0.6096], ["Au", "1e", 0.5, 0.5, 0], ["Au", "2i", 0.165, 0.3189, 0.5473], ["Au", "2i", 0.2092, 0.428, 0.2793], ["Au", "2i", 0.4679, 0.9327, 0.8506], ["Al", "2i", 0.11, 0.2252, 0.7771]], "relaxed_in": "r²SCAN", "starting_structure": "a calculated one from the Alexandria database"}, "values": {"plasma_frequency_eV": 5.77, "rms_fermi_velocity_1e5_m_per_s": 9.02, "resistivity_times_mean_free_path_1e-16_ohm_m2": 13.9, "lowest_plasma_frequency_eV": 4.64, "highest_plasma_frequency_eV": 6.31, "resistivity_times_mean_free_path_along_best_axis_1e-16_ohm_m2": 11.6, "resistivity_times_mean_free_path_along_worst_axis_1e-16_ohm_m2": 20.3}, "ground_state": {"method": "r²SCAN", "program": "dft", "energy_above_hull_meV_per_atom": 56, "magnetic_order": "none"}, "notes_on_the_results": {"notes": ["The plasma frequency is 6.31 eV at 19° from b, 6.20 at 19° from the normal to the bc plane and 4.64 at 6° from the normal to the ab plane, with a root mean square of 5.77. On their own k-mesh, these sums have 0.25 states per eV and atom at the Fermi level.", "The resistivity times λ is 11.6 × 10⁻¹⁶ Ω m² at 4° from b, 12.4 at 3° from the normal to the bc plane and 20.3 at 6° from the normal to the ab plane, with a harmonic mean of 13.9."]}, "run_times": {"this_property": ["r²SCAN single point with band energies, 13 runs (12 atoms, 240 k-points): from 19 s (bands at 724 k-points) to 53 s (bands at 771 k-points) on 16 vCPUs, summing to 6.1 min.", "BoltzTraP2, band interpolation and Boltzmann transport, 3 runs (12 atoms, 7 bands): from 10 s (199 irreducible k-points) to 23 s (1,542 irreducible k-points) on 4 vCPUs (AMD EPYC), summing to 45 s.", "BoltzTraP2, band interpolation and Boltzmann transport (12 atoms, 7 bands, 4,342 irreducible k-points): 2.1 min on 32 vCPUs (AMD EPYC).", "Together these used 2.8 vCPU-hours."]}}